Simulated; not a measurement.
{"formula": "BaNi2Ge", "space_group": "Pmmn", "property": "Raman spectrum", "method": {"name": "harmonic modes at Γ, from force constants by perturbation theory in r²SCAN", "program": "The DFT code, with our own scripts for the modes and their symmetries", "known_error": "In our tests on 8 metals, half of 23 measured Raman lines were met within 2.1%, but three were 13 to 15% off."}, "notes": ["Only a few kinds of bond are examined in naming a mode's motion, so it may also stretch others.", "The lines' areas aren't calculated.", "The k-points can move a metal's low modes far: in our tests a denser mesh raised one by half in one metal, and made a large imaginary one real in another."], "caution": "Some of these results are doubtful; see the notes after them.", "structure": {"origin_choice": 2, "cell": {"a": 4.128, "b": 6.658, "c": 5.968}, "sites": [["Ba", "2a", 0.25, 0.25, 0.1204], ["Ni", "4e", 0.25, 0.0655, 0.5922], ["Ge", "2b", 0.25, 0.75, 0.3979]], "relaxed_in": "r²SCAN", "starting_structure": "a calculated one from the Open Quantum Materials Database"}, "values": {"lines_allowed_by_symmetry": 12, "strongest_line_cm-1": null, "strongest_line_percent_of_area": null, "strongest_line_efficiency_1e-9_per_cm_per_sr": null, "total_efficiency_1e-9_per_cm_per_sr": null, "lines": [{"frequency_cm-1": 53, "symmetry": "B2g", "kinetic_energy_and_motion": "Ba 100%"}, {"frequency_cm-1": 84, "symmetry": "Ag", "kinetic_energy_and_motion": "Ba 89%"}, {"frequency_cm-1": 88, "symmetry": "B3g", "kinetic_energy_and_motion": "Ba 99%"}, {"frequency_cm-1": 120, "symmetry": "Ag", "kinetic_energy_and_motion": "Ge 86%"}, {"frequency_cm-1": 137, "symmetry": "B3g", "kinetic_energy_and_motion": "Ni 75%, Ge 25%"}, {"frequency_cm-1": 140, "symmetry": "B2g", "kinetic_energy_and_motion": "Ge 56%, Ni 43%"}, {"frequency_cm-1": 158, "symmetry": "B3g", "kinetic_energy_and_motion": "Ni 79%, Ge 21%"}, {"frequency_cm-1": 172, "symmetry": "Ag", "kinetic_energy_and_motion": "Ni 92%"}, {"frequency_cm-1": 228, "symmetry": "B1g", "kinetic_energy_and_motion": "Ni 100%; stretches Ni–Ge"}, {"frequency_cm-1": 232, "symmetry": "B3g", "kinetic_energy_and_motion": "Ge 54%, Ni 45%; stretches Ni–Ge"}, {"frequency_cm-1": 247, "symmetry": "Ag", "kinetic_energy_and_motion": "Ni 97%; stretches Ni–Ge"}, {"frequency_cm-1": 289, "symmetry": "B2g", "kinetic_energy_and_motion": "Ni 57%, Ge 43%; stretches Ni–Ge"}], "optical_modes_by_where_symmetry_allows_them": {"Raman": "4Ag + B1g + 3B2g + 4B3g", "infrared": "3B1u + 3B2u + 2B3u", "neither Raman nor infrared": "Au"}}, "ground_state": {"method": "r²SCAN", "program": "dft", "energy_above_hull_meV_per_atom": 19, "magnetic_order": "none"}, "notes_on_the_results": {"notes": ["In r²SCAN the crystal has no gap, so any laser would be in resonance.", "A separate calculation of its harmonic spectrum, by frozen waves, found no imaginary mode at its own wavevectors."]}, "run_times": {"this_property": ["r²SCAN DFPT Γ-point phonons with their ground state (8 atoms, 540 k-points): 29 min on 16 vCPUs (Intel Xeon)."]}}